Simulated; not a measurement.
{"formula": "Ta2V4Ga3C3", "space_group": "C2/c", "property": "relaxed structure and formation energy", "method": {"name": "r²SCAN", "program": "dft", "known_error": "On alloys and other crystals with few anions or none in our tests, it missed measured formation enthalpies by 0.05 eV per atom and volumes by 1.5% on average. Its competing phases and elements may have used any of our builds. Put on one zero, their energies agreed within 0.13 meV per atom in nine of ten, but about one magnetic run in fifty ended in another state."}, "notes": ["A learned potential took the relaxation's first steps, and DFT finished it. No distortion of lower symmetry was looked for, except any that an order of spins or orbitals brings, so the crystal may be unstable against one.", "The values with spin–orbit coupling rest on a further run, with no atom moved. All the others leave it out.", "The hull is built from a list of measured and predicted phases of these elements, in the same method. Most of those were relaxed by a learned potential and then loosely by DFT, which in a few left the potential's cell as it was.", "In our tests the cohesive energies of 22 transition metals missed by 0.4 eV per atom on average, and a compound carries its elements' errors in proportion.", "The states at the Fermi level are averaged over about 0.1 eV.", "A label such as V1 counts that element's sites, in the structure's order.", "The formation energy is relative to bcc Ta, bcc V, α-Ga and graphite.", "Our list of phases has no other structure of this formula, so none was compared."], "values": {"formation_energy_eV_per_atom": -0.585, "energy_above_hull_meV_per_atom": 0, "cohesive_energy_eV_per_atom": 6.08, "band_gap_eV": 0.0, "states_at_fermi_level_per_eV_per_atom": 0.55, "unenhanced_sommerfeld_coefficient_mJ_per_K2_per_mol_of_atoms": 1.29, "density_g_per_cm3": 8.97, "volume_Å3_per_atom": 12.51, "magnetic_order": "none", "formation_energy_with_spin_orbit_eV_per_atom": -0.584, "band_gap_with_spin_orbit_eV": 0.0, "states_at_fermi_level_with_spin_orbit_per_eV_per_atom": 0.55, "dimensions_of_bonding": 3, "is_polar": false, "nearest_neighbours_Å": {"V–C": 2.03, "Ta–C": 2.14, "V–Ga": 2.69}, "neighbours": {"Ta": "3 C (1 at 2.14 and 2 at 2.15 Å), 3 Ga at 2.79 Å, 8 V (2 at 2.90, 2 at 2.99 and 4 at 3.00 Å) and 1 Ta at 3.06 Å", "V1 and V2": "3 C at 2.03 Å, 3 Ga at 2.69 to 2.70 Å, 5 V at 2.76 to 3.00 Å and 4 Ta at 2.90 to 3.00 Å", "Ga1 and Ga2": "4 V at 2.69 to 2.70 Å, 2 Ta at 2.79 Å and 4 Ga at 2.80 Å", "C1 and C2": "4 V at 2.03 Å and 2 Ta at 2.14 to 2.15 Å [CV₄Ta₂ octahedron, angles 85 to 95°]"}, "lowest_mixture_of_other_formulas": [{"formula": "V2GaC", "space_group": "P6_3/mmc", "share_of_atoms": 0.603, "formation_energy_eV_per_atom": -0.586, "structure_is_from": "the Materials Project"}, {"formula": "Ta3GaC2", "space_group": "P6_3/mmc", "share_of_atoms": 0.262, "formation_energy_eV_per_atom": -0.64, "structure_is_by_analogy": true}, {"formula": "Ta3V2Ga3C", "space_group": "P6_3/mcm", "share_of_atoms": 0.107, "formation_energy_eV_per_atom": -0.511, "structure_is_from": "our own calculations"}, {"formula": "V2Ga5", "space_group": "P4/mbm", "share_of_atoms": 0.028, "formation_energy_eV_per_atom": -0.305, "structure_is_from": "the Materials Project"}], "energy_above_that_mixture_meV_per_atom": -1}, "structure": {"cell": {"a": 8.972, "b": 5.183, "c": 13.261, "beta": 103.11}, "sites": [["Ta", "8f", 0.0502, 0.0829, 0.9022], ["V", "8f", 0.1112, 0.416, 0.0831], ["V", "8f", 0.2225, 0.4172, 0.4169], ["Ga", "4e", 0, 0.5338, 0.25], ["Ga", "8f", 0.1914, 0.1078, 0.2503], ["C", "4c", 0.25, 0.25, 0], ["C", "8f", 0.0841, 0.2525, 0.5]], "relaxed_in": "r²SCAN", "before_relaxation": {"source": "a calculated one from the Open Quantum Materials Database", "space_group": "C2/c", "cell": {"a": 9.02, "b": 5.212, "c": 13.343, "beta": 103.1}, "sites": [["Ta", "8f", 0.0509, 0.083, 0.9037], ["V", "8f", 0.1111, 0.4166, 0.0828], ["V", "8f", 0.2223, 0.417, 0.4172], ["Ga", "4e", 0, 0.5399, 0.25], ["Ga", "8f", 0.1892, 0.1078, 0.2503], ["C", "4c", 0.25, 0.25, 0], ["C", "8f", 0.0842, 0.2527, 0.5]]}}, "notes_on_the_results": {"notes": ["Through its 3 C, Ta shares edges with 1 Ta and 2 V, and corners with 1 Ta (Ta–C–Ta 180°) and 8 V. Through its 3 C, each V shares edges with 1 Ta and 2 V, and corners with 4 Ta and 5 V (V–C–V 95 to 180°). That count leaves out Ga.", "No lower state came from starting with parallel or opposed spins."]}, "run_times": {"relaxation_and_ground_state": ["The learned potential PET-OMat, first guess at the structure, which DFT may not use (24 atoms): 12 s on 4 vCPUs (AMD EPYC).", "r²SCAN single point, 13 runs: from 9 s (24 atoms, 120 k-points, light settings) to 61 s (24 atoms, 120 k-points, spin-polarised, light settings) on 16 vCPUs, summing to 5.5 min.", "r²SCAN relaxation (24 atoms, 147 k-points, 5 steps): 32 s on 16 vCPUs (AMD EPYC).", "r²SCAN single point with band energies (24 atoms, 160 k-points, bands at 203 k-points): 34 s on 16 vCPUs (AMD EPYC).", "r²SCAN single point with density of states (24 atoms, 72 k-points, 576-point k-mesh for the density of states): 27 s on 16 vCPUs (AMD EPYC).", "r²SCAN+SOC single point with density of states (24 atoms, 72 k-points, 576-point k-mesh for the density of states): 94 s on 16 vCPUs (AMD EPYC).", "Together these used 2.3 vCPU-hours."]}}